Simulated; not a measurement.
{"formula": "Pt2CrS6", "space_group": "C2/m", "property": "one free layer's structure and bands, and the energy to peel it off the crystal", "method": {"name": "r²SCAN+rVV10", "program": "dft", "known_error": "Layers with moments or a Hubbard U are all but untested against measurement, and in our tests of r²SCAN+rVV10 on others its exfoliation energies lay within the wide scatter of measurements for three crystals and 35% under the one measurement for a fourth, and of gapless layers only graphene has been compared, whose work function it put 0.3 eV too low."}, "notes": ["The layer's values leave out spin–orbit coupling.", "The free layer keeps the order of spins that it has within the crystal, and no other was tried.", "r²SCAN can give a metal moments that the real one lacks, so the layer's may be false, and so may the bands that it has with them.", "The shortest contact between the crystal's layers is S–S.", "The layer was relaxed with about 14 Å of vacuum between its images, keeping its symmetry, and wasn't tested for distortions or unstable vibrations. Its cell is converged to about 0.3% by its stress, with any steps made between relaxations in fixed cells.", "The space group and the ground state are the bulk crystal's, as are the sizes of the errors in the later notes, though their warnings about the method hold for the layer too.", "The remaining notes are on the crystal's structure and ground state.", "Without a U, r²SCAN+rVV10 can turn an insulating sulfide or selenide with moments into a metal, as r²SCAN did GaV₄S₈ in our tests, though most such metals had no gap in HSE06 either.", "r²SCAN+rVV10 can give a metal moments that are too large, or that the real one lacks, and can choose the wrong order."], "caution": "Some of these results are doubtful; see the notes after them.", "values": {"exfoliation_energy_meV_per_Å2": 24.4, "exfoliation_energy_meV_per_atom": 85, "exfoliation_energy_from_a_better_stacking_meV_per_Å2": 28.9, "layer_band_gap_eV": 0.0, "layer_states_at_fermi_level_per_eV_per_atom": 0.39, "layer_gap_of_one_spin_eV": 1.73, "layer_work_function_eV": 6.37, "layer_magnetic_order": "ferromagnetic", "layer_net_moment_μB_per_formula_unit": 2.0, "layer_thickness_between_outermost_nuclei_Å": 2.7, "layer_strain_when_freed_percent": {"least": -1.4, "greatest": -1.1}, "layer_spacing_in_the_crystal_Å": 5.39, "shortest_contact_between_layers_Å": 3.33}, "structure": {"free_layer": {"layer_group_in_its_standard_setting": "c2/m11", "cell": {"a": 3.469, "b": 9.034, "gamma": 101.07}, "columns": ["element", "x", "y", "height_Å", "moment_within_its_sphere_μB"], "atoms": [["Pt", 0.6636, 0.3273, -0.017, -0.03], ["Pt", 0.3363, 0.6727, 0.017, -0.03], ["Cr", 0.0, 0.0, 0.0, 2.62], ["S", 0.1112, 0.2225, -1.351, -0.1], ["S", 0.4462, 0.8924, -1.343, -0.22], ["S", 0.7788, 0.5576, -1.257, -0.01], ["S", 0.2212, 0.4424, 1.257, -0.01], ["S", 0.5538, 0.1076, 1.343, -0.22], ["S", 0.8888, 0.7775, 1.351, -0.1]], "relaxed_in": "r²SCAN+rVV10"}, "bulk_crystal": {"cell": {"a": 10.895, "b": 3.519, "c": 9.815, "beta": 115.24}, "sites": [["Pt", "4i", 0.3364, 0, 0.6703], ["Cr", "2a", 0, 0, 0], ["S", "4i", 0.0006, 0, 0.2435], ["S", "4i", 0.3259, 0, 0.4222], ["S", "4i", 0.3371, 0, 0.9127]], "relaxed_in": "r²SCAN+rVV10", "starting_structure": "a calculated one from the Alexandria database"}}, "ground_state": {"method": "r²SCAN+rVV10", "program": "dft", "energy_above_hull_meV_per_atom": 76, "magnetic_order": "ferromagnetic", "kind_of_order_is_decided_in_this_method": false}, "notes_on_the_results": {"notes": ["By an estimate from runs of rigid layers, the crystal would gain 4.6 meV/Å² by sliding its layers to another stacking.", "The layer is a half-metal, whose Fermi level lies in the gap of one spin.", "The remaining notes are on the crystal's structure and ground state.", "The magnetic order is undecided, since the lowest states are too close to rank with confidence."]}, "run_times": {"this_property": ["r²SCAN+rVV10 single point, 10 runs (9 atoms, spin-polarised): from 18 s (96 k-points, cell with vacuum) to 53 s (1,248 k-points) on 16 vCPUs (AMD EPYC), summing to 7.2 min.", "r²SCAN+rVV10 relaxation in a fixed cell, 4 runs (9 atoms, 96 k-points, spin-polarised, cell with vacuum): from 22 s (4 steps) to 30 s (5 steps) on 16 vCPUs (AMD EPYC), summing to 1.8 min.", "r²SCAN+rVV10 single point with band energies, 3 runs (9 atoms, 96 k-points, spin-polarised, cell with vacuum): from 30 s (bands at 157 k-points) to 36 s (bands at 30 k-points) on 16 vCPUs (AMD EPYC), summing to 1.7 min.", "Together these used 2.8 vCPU-hours."]}}